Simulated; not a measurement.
{"material": "P4/nmm InBi(001) on P4₂/mnm RuO₂(110)", "family": "joints between two conductors", "design": {"substrate": "RuO2", "film": "InBi", "fit": 1}, "method": "One abrupt interface between two stoichiometric slabs in vacuum, at 0 K, with the film strained to the substrate. Indices are on the axes of each space group's standard setting. Each crystal was relaxed beforehand in r²SCAN+rVV10 in VASP. The learned potential PET-MAD ranked its faces and endings, and with D3 chose the arrangement, and but for magnetic metals and some other magnets set the film's thinning and inner displacements and each slab's far face, which DFT holds as they are. r²SCAN+rVV10 in our DFT code (PAW, 480 eV, dipole correction) relaxed up to 6 Å on each side of the interface, and the same atoms of each slab alone, for up to three pairs of endings. The values are those of the pair with the highest work of separation less the cost of its two cuts, which is the potential's less what the bare slabs gain in DFT.", "check_against_measurements": {"summary": "The works were compared with published values for 30 pairs. The 6 pairs of solid elements, whose values rest on estimated surface energies, were 0.27 J/m² off (root mean square), but the 24 of a metal on a carbide, nitride or boride, mostly measured as liquid drops and then raised by 28% (the median by which the solid metals' calculated surface energies exceed their liquids' measured surface tensions), were 1.3 J/m² too high on average, and their differences hardly beat predicting none (1.15 against 1.26 J/m²). The work functions of 41 faces, nearly all of elements, were 0.31 eV off, and 0.11 eV too low on average. Works between other compounds, and the distance, are unchecked. About a fifth of the library was added after this comparison: most of its magnets, ordered alloys and semimetals, every crystal of over 24 atoms, and those with Pr, Nd or a noble gas.", "properties": {"work of separation": {"bar": "missed, with an error in a change of 1.18 J/m², against a bar of 0.45 and 1.44 for predicting no change", "least_change_taken_as_resolved": "1.45 J/m²"}, "contact potential": {"bar": "missed, with an error in a change of 0.41 eV, against a bar of 0.30 and 0.82 for predicting no change", "least_change_taken_as_resolved": "0.45 eV"}}}, "warnings": ["Nothing tests how far the two crystals would react in time, or whether this interface could be grown. Other faces, endings or oxygen contents can give very different values."], "caution": "Some of these results are doubtful; see the notes after them.", "substrate": {"formula": "RuO2", "space_group": "P4_2/mnm", "lattice_lengths_A": [4.469, 4.469, 3.11], "face": "(110)", "cells_in_the_ending": 1, "outer_planes_before_relaxing": "O, Ru₂O₂ at 1.2 Å, O at 2.5 Å", "on_the_relaxed_bare_face": "each element's outermost atom lies at a depth of 0.0 Å for O and 1.1 Å for Ru", "bare_work_function_eV": 5.49}, "film": {"formula": "InBi", "space_group": "P4/nmm", "lattice_lengths_A": [4.867, 4.867, 5.165], "face": "(001)", "cells_in_the_ending": 1, "outer_planes_before_relaxing": "Bi, In₂ at 1.9 Å", "on_the_relaxed_bare_face": "each element's outermost atom lies at a depth of 0.0 Å for Bi and 1.7 Å for In", "note": "The lattice lengths are the unstrained crystal's, and the bare levels the strained film's.", "bare_work_function_eV": 4.53}, "fit": "4 cells of InBi(001) on 5 of RuO₂(110), with [110] along [1-11], in 98.3 Å² and 168 atoms; the film is strained by +2.6% and +1.0% in the plane and −4.2% along its normal", "values": {"work_of_separation_J_per_m2": 1.21, "shortest_distance_across_A": 2.07, "contact_potential_eV": -0.96}, "standard_errors": {}, "definitions": {"work_of_separation_J_per_m2": "The energy to part the interface into two relaxed slabs, with the film still strained.", "shortest_distance_across_A": "The shortest distance between an atom of the substrate and one of the film.", "contact_potential_eV": "The film's work function less the substrate's, on the bare faces that join."}, "search": ["the learned potential PET-MAD, with D3's dispersion, relaxed 32 placings, and has a work of separation of 1.20 J/m² for this one", "RuO₂ ends, before relaxing and in one cell of its face, in O, Ru₂O₂ at 1.2 Å, O at 2.5 Å", "InBi ends, before relaxing and in one cell of its face, in Bi, In₂ at 1.9 Å"], "other_endings": [], "bonding": "shortest distance across 2.07 Å (In–O, the film's atom first); contacts within 1.17 times their covalent radii and 0.7 Å of both atoms' shortest: In–O 4.1 per nm² at 2.07–2.16 Å, Bi–O 2.0 per nm² at 2.22–2.26 Å, In–Ru 1.0 per nm² at 2.83 Å, Bi–Ru 4.1 per nm² at 2.84–2.91 Å", "structure": {"cell_A": [[3.11, 6.32, 0.0], [-12.441, 6.32, 0.0], [0.0, 0.0, 40.32]], "symbols": "O Ru Ru O O O O Ru Ru O O O O Ru Ru O O O O Ru Ru O O O O Ru Ru O O O O Ru Ru O O O O Ru Ru O O O O Ru Ru O O O O Ru Ru O O O O Ru Ru O O O O Ru Ru O O O O Ru Ru O O O O Ru Ru O O O O Ru Ru O O O O Ru Ru O O O O Ru Ru O O O O Ru Ru O O O O Ru Ru O O O O Ru Ru O O O O Ru Ru O O O Bi In In Bi Bi In In Bi Bi In In Bi Bi In In Bi Bi In In Bi Bi In In Bi Bi In In Bi Bi In In Bi Bi In In Bi Bi In In Bi Bi In In Bi Bi In In Bi", "substrate_atoms": 120, "positions_from_the_learned_potential_A": [[-9.34, 6.32, 6.91], [-9.33, 9.48, 8.18], [-7.78, 6.32, 8.01], [-7.77, 8.28, 8.04], [-7.77, 10.68, 8.04], [-9.33, 6.32, 9.3], [-9.33, 9.48, 10.05], [-9.33, 6.32, 11.24], [-7.78, 9.48, 11.27], [-7.77, 11.42, 11.25], [-7.77, 7.54, 11.25], [-9.33, 9.48, 12.49], [-9.33, 6.32, 13.19], [-9.33, 9.48, 14.42], [-7.77, 6.32, 14.45], [-7.77, 8.26, 14.44], [-7.77, 10.7, 14.42], [-9.32, 6.3, 15.66], [-9.33, 9.5, 16.36], [-9.34, 6.35, 17.7], [-7.8, 9.51, 17.56], [-7.81, 11.44, 17.65], [-7.78, 7.59, 17.63], [-9.36, 9.54, 18.88], [-6.22, 6.32, 6.91], [-6.22, 9.48, 8.18], [-4.67, 6.32, 8.01], [-4.66, 8.28, 8.04], [-7.77, 4.36, 8.04], [-6.22, 6.32, 9.3], [-6.22, 9.48, 10.05], [-6.22, 6.32, 11.24], [-4.67, 9.48, 11.27], [-7.77, 5.1, 11.25], [-4.66, 7.54, 11.25], [-6.22, 9.48, 12.49], [-6.22, 6.32, 13.19], [-6.22, 9.49, 14.43], [-4.68, 6.32, 14.43], [-4.67, 8.26, 14.43], [-7.77, 4.38, 14.42], [-6.23, 6.3, 15.68], [-6.22, 9.53, 16.37], [-6.21, 6.36, 17.74], [-4.65, 9.51, 17.56], [-7.76, 5.12, 17.73], [-4.65, 7.58, 17.57], [-6.22, 9.52, 18.95], [-3.11, 6.32, 6.91], [-6.22, 3.16, 8.18], [-1.56, 6.32, 8.01], [-1.55, 8.28, 8.04], [-4.66, 4.36, 8.04], [-3.11, 6.32, 9.3], [-3.11, 9.48, 10.05], [-3.11, 6.32, 11.24], [-4.67, 3.16, 11.27], [-4.66, 5.1, 11.25], [-1.55, 7.54, 11.25], [-3.11, 9.48, 12.49], [-3.11, 6.32, 13.19], [-6.22, 3.16, 14.42], [-1.56, 6.32, 14.41], [-1.56, 8.26, 14.42], [-4.67, 4.38, 14.41], [-3.12, 6.3, 15.62], [-6.22, 3.18, 16.36], [-3.11, 6.34, 17.56], [-4.65, 3.16, 17.56], [-4.65, 5.11, 17.69], [-1.54, 7.55, 17.54], [-3.08, 9.37, 18.93], [-0.0, 0.0, 6.91], [0.0, 3.16, 8.18], [-10.89, 6.32, 8.01], [-10.88, 8.28, 8.04], [1.56, 4.36, 8.04], [-12.44, 6.32, 9.3], [-0.0, 3.16, 10.05], [-12.44, 6.32, 11.24], [1.55, 3.16, 11.27], [1.56, 5.1, 11.25], [-10.88, 7.54, 11.25], [-0.0, 3.16, 12.49], [0.0, 0.0, 13.19], [0.0, 3.16, 14.42], [-10.87, 6.32, 14.42], [-10.88, 8.26, 14.42], [1.56, 4.38, 14.41], [-12.43, 6.32, 15.61], [-0.01, 3.18, 16.35], [-0.01, 0.03, 17.55], [1.54, 3.19, 17.56], [1.56, 5.11, 17.56], [-10.9, 7.58, 17.62], [-0.01, 3.22, 18.87], [-0.0, 6.32, 6.91], [-3.11, 3.16, 8.18], [1.55, 6.32, 8.01], [-1.55, 1.96, 8.04], [-1.55, 4.36, 8.04], [0.0, 6.32, 9.3], [-3.11, 3.16, 10.05], [0.0, 6.32, 11.24], [-1.56, 3.16, 11.27], [-1.55, 5.1, 11.25], [-1.55, 1.22, 11.25], [-3.11, 3.16, 12.49], [0.0, 6.32, 13.19], [-3.11, 3.16, 14.41], [1.56, 6.32, 14.41], [-1.55, 1.94, 14.41], [-1.55, 4.38, 14.4], [0.0, 6.32, 15.61], [-3.12, 3.18, 16.34], [-0.01, 6.33, 17.52], [-1.57, 3.18, 17.56], [-1.57, 5.11, 17.59], [-1.59, 1.24, 17.55], [-3.1, 3.15, 18.83], [-1.36, 0.89, 33.41], [-0.58, 6.41, 31.65], [-2.14, 3.25, 31.68], [-4.47, 2.46, 29.82], [-1.37, 0.88, 28.59], [-0.6, 6.4, 26.72], [-2.15, 3.25, 26.74], [-4.48, 2.45, 24.87], [2.0, 6.65, 23.7], [-1.17, 6.23, 23.04], [-3.06, 2.26, 20.75], [-2.92, 7.11, 20.27], [-7.58, 4.05, 33.41], [-6.8, 9.57, 31.65], [-8.36, 6.41, 31.68], [-10.69, 5.62, 29.82], [-7.59, 4.04, 28.59], [-6.82, 9.56, 26.72], [-8.37, 6.41, 26.74], [-10.7, 5.61, 24.87], [-7.75, 4.92, 22.53], [-9.63, 4.98, 20.14], [-9.26, 7.82, 20.06], [-0.56, 0.55, 20.24], [-2.91, 5.63, 33.41], [-5.24, 4.83, 31.65], [-3.7, 7.99, 31.68], [-6.03, 7.2, 29.82], [-2.93, 5.62, 28.59], [-5.26, 4.82, 26.72], [-3.7, 7.99, 26.74], [-6.03, 7.19, 24.87], [-3.78, 4.7, 22.27], [-5.98, 4.75, 20.11], [-3.91, 8.38, 22.98], [-6.11, 7.71, 20.27], [-9.13, 8.79, 33.41], [-11.46, 7.99, 31.65], [-9.92, 11.15, 31.68], [0.19, 4.04, 29.82], [-9.15, 8.77, 28.59], [-11.48, 7.98, 26.72], [-9.93, 11.15, 26.74], [0.19, 4.03, 24.87], [-9.1, 8.22, 22.96], [0.57, 2.66, 22.17], [-8.66, 11.0, 22.06], [-0.01, 4.99, 20.26]], "relaxed_positions_A": [[-9.34, 6.32, 6.91], [-9.33, 9.48, 8.18], [-7.78, 6.32, 8.01], [-7.77, 8.28, 8.04], [-7.77, 10.68, 8.04], [-9.33, 6.32, 9.3], [-9.33, 9.48, 10.05], [-9.33, 6.32, 11.24], [-7.78, 9.48, 11.27], [-7.77, 11.42, 11.25], [-7.77, 7.54, 11.25], [-9.33, 9.48, 12.49], [-9.33, 6.32, 13.19], [-9.33, 9.48, 14.41], [-7.77, 6.32, 14.45], [-7.76, 8.24, 14.43], [-7.78, 10.71, 14.42], [-9.33, 6.31, 15.66], [-9.33, 9.48, 16.33], [-9.34, 6.34, 17.66], [-7.79, 9.5, 17.53], [-7.79, 11.41, 17.63], [-7.79, 7.59, 17.61], [-9.34, 9.52, 18.85], [-6.22, 6.32, 6.91], [-6.22, 9.48, 8.18], [-4.67, 6.32, 8.01], [-4.66, 8.28, 8.04], [-7.77, 4.36, 8.04], [-6.22, 6.32, 9.3], [-6.22, 9.48, 10.05], [-6.22, 6.32, 11.24], [-4.67, 9.48, 11.27], [-7.77, 5.1, 11.25], [-4.66, 7.54, 11.25], [-6.22, 9.48, 12.49], [-6.22, 6.32, 13.19], [-6.22, 9.48, 14.42], [-4.67, 6.32, 14.44], [-4.66, 8.25, 14.42], [-7.78, 4.4, 14.42], [-6.22, 6.31, 15.68], [-6.21, 9.51, 16.35], [-6.21, 6.36, 17.69], [-4.65, 9.51, 17.55], [-7.76, 5.1, 17.7], [-4.66, 7.59, 17.58], [-6.22, 9.5, 18.92], [-3.11, 6.32, 6.91], [-6.22, 3.16, 8.18], [-1.56, 6.32, 8.01], [-1.55, 8.28, 8.04], [-4.66, 4.36, 8.04], [-3.11, 6.32, 9.3], [-3.11, 9.48, 10.05], [-3.11, 6.32, 11.24], [-4.67, 3.16, 11.27], [-4.66, 5.1, 11.25], [-1.55, 7.54, 11.25], [-3.11, 9.48, 12.49], [-3.11, 6.32, 13.19], [-6.22, 3.16, 14.42], [-1.56, 6.32, 14.42], [-1.55, 8.25, 14.42], [-4.67, 4.4, 14.42], [-3.12, 6.32, 15.63], [-6.21, 3.18, 16.34], [-3.11, 6.33, 17.57], [-4.65, 3.16, 17.54], [-4.64, 5.09, 17.67], [-1.54, 7.56, 17.56], [-3.08, 9.4, 18.91], [-0.0, 0.0, 6.91], [0.0, 3.16, 8.18], [-10.89, 6.32, 8.01], [-10.88, 8.28, 8.04], [1.56, 4.36, 8.04], [-12.44, 6.32, 9.3], [-0.0, 3.16, 10.05], [-12.44, 6.32, 11.24], [1.55, 3.16, 11.27], [1.56, 5.1, 11.25], [-10.88, 7.54, 11.25], [0.0, 3.16, 12.49], [0.0, 0.0, 13.19], [-0.0, 3.16, 14.42], [-10.88, 6.32, 14.43], [-10.87, 8.25, 14.42], [1.55, 4.39, 14.41], [-12.44, 6.33, 15.61], [-0.01, 3.17, 16.34], [-0.0, 0.01, 17.53], [1.55, 3.17, 17.54], [1.58, 5.09, 17.55], [-10.92, 7.58, 17.6], [0.0, 3.22, 18.85], [-0.0, 6.32, 6.91], [-3.11, 3.16, 8.18], [1.55, 6.32, 8.01], [-1.55, 1.96, 8.04], [-1.55, 4.36, 8.04], [0.0, 6.32, 9.3], [-3.11, 3.16, 10.05], [0.0, 6.32, 11.24], [-1.56, 3.16, 11.27], [-1.55, 5.1, 11.25], [-1.55, 1.22, 11.25], [-3.11, 3.16, 12.49], [0.0, 6.32, 13.19], [-3.11, 3.16, 14.41], [1.56, 6.32, 14.41], [-1.55, 1.93, 14.41], [-1.56, 4.39, 14.41], [-0.0, 6.31, 15.61], [-3.11, 3.18, 16.33], [-0.0, 6.33, 17.53], [-1.56, 3.18, 17.55], [-1.57, 5.1, 17.57], [-1.59, 1.26, 17.57], [-3.11, 3.17, 18.81], [-1.47, 0.81, 33.53], [-0.69, 6.33, 31.78], [-2.25, 3.17, 31.8], [-4.58, 2.38, 29.94], [-1.48, 0.8, 28.71], [-0.71, 6.32, 26.84], [-2.26, 3.17, 26.87], [-4.59, 2.37, 25.0], [1.98, 6.62, 23.44], [-1.07, 6.19, 23.08], [-3.13, 2.27, 20.71], [-2.98, 7.1, 20.31], [-7.69, 3.97, 33.53], [-6.91, 9.49, 31.78], [-8.47, 6.33, 31.8], [-10.81, 5.54, 29.94], [-7.7, 3.96, 28.71], [-6.93, 9.48, 26.84], [-8.48, 6.33, 26.87], [-10.81, 5.53, 25.0], [-7.71, 5.0, 22.49], [-9.59, 4.96, 20.12], [-9.29, 7.82, 20.06], [-0.55, 0.58, 20.26], [-3.02, 5.55, 33.53], [-5.36, 4.75, 31.78], [-3.81, 7.91, 31.8], [-6.14, 7.12, 29.94], [-3.04, 5.54, 28.71], [-5.37, 4.74, 26.84], [-3.82, 7.91, 26.87], [-6.15, 7.11, 25.0], [-3.69, 4.71, 22.4], [-5.91, 4.75, 20.1], [-4.09, 8.38, 22.98], [-6.2, 7.7, 20.28], [-9.25, 8.71, 33.53], [-11.58, 7.91, 31.78], [-10.03, 11.07, 31.8], [0.08, 3.96, 29.94], [-9.26, 8.69, 28.71], [-11.59, 7.9, 26.84], [-10.04, 11.07, 26.87], [0.07, 3.95, 25.0], [-9.28, 8.19, 22.97], [0.44, 2.76, 22.22], [-8.63, 10.9, 22.03], [0.0, 5.04, 20.13]], "largest_force_eV_per_A": 0.065}, "notes_on_the_results": {"warnings": ["The joined cell has rearranged, moving an atom of Bi in InBi by 2.6 Å, and another search could end elsewhere.", "The calculated cell of InBi differs in shape from its measured one by over 5%, so the fit and the strains may not be the real crystal's.", "In the joined cell, through much of the slab of InBi, some distances between neighbours have changed by about 0.9 Å beyond any strain, so it may no longer have the structure that is named."]}, "run_times": ["structure search with the learned potential PET-MAD and D3 (168 atoms): 423 s on 16 vCPUs (Intel Xeon).", "r²SCAN+rVV10 relaxation of a slab in our DFT code, 3 runs (48 to 168 atoms): 54 to 513 s each on 16 vCPUs (AMD EPYC).", "r²SCAN+rVV10 single point of a slab in our DFT code, 3 runs (48 to 168 atoms): 23 to 447 s each on 16 vCPUs (AMD EPYC)."]}